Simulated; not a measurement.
{"formula": "In7AlAs8", "space_group": "F-43m", "property": "barrier to an ion's migration", "of": {"ion": "As", "charge": -3, "mechanism": "vacancy", "path": "the easiest"}, "method": {"name": "r²SCAN+rVV10 in a supercell, on paths from nudged elastic bands in the learned potential PET-MAD", "program": "The DFT code, with UPET 0.3.1 and ASE 3.30 for the paths", "known_error": "Ions with a charge of over 2, whose supercells err more, weren't tested against measurements, but plain r²SCAN missed 15 measured barriers of other vacancies by 0.12 eV on average."}, "caution": "The crystal's structure or ground state is in some doubt; see the notes after the results.", "structure": {"cell": {"a": 12.055}, "sites": [["In", "4a", 0, 0, 0], ["In", "24g", 0.0007, 0.25, 0.25], ["Al", "4b", 0.5, 0.5, 0.5], ["As", "16e", 0.3804, 0.3804, 0.3804], ["As", "16e", 0.875, 0.875, 0.875]], "relaxed_in": "r²SCAN+rVV10", "starting_structure": "an ordered model of a disordered alloy, made by putting other elements into a structure from the Materials Project or the Crystallography Open Database and relaxing it with the learned potential PET-OMat"}, "values": {"barrier_eV": null}, "ground_state": {"method": "r²SCAN+rVV10", "program": "dft", "energy_above_hull_meV_per_atom": 8, "magnetic_order": "none"}, "notes_on_the_results": {"notes": ["No barrier is given, since with the charge of As as a simple ion, the vacancy's supercell has no gap left, so either that isn't its charge or the supercell is too small.", "The search ran in the learned potential PET-MAD, in a supercell of 64 atoms that repeats every 12.1 Å, with the crystal's lattice held. The vacancy is made by removing As³⁻, against a uniform background charge. A real vacancy may take a lower charge than that.", "As the potential relaxes it in this supercell, without DFT, the vacancy is lowest at As2. It is 0.32 eV higher at As1. In r²SCAN+rVV10, As2 is the lowest, and As1 is 0.40 eV higher.", "Energies are counted from the vacancy's lowest form, and the potential's values, in the same supercell, are in brackets. Those come from structures that the potential relaxed and DFT didn't. The vacancy's hops calculated in r²SCAN+rVV10 are one from As2 to As2, of 4.26 Å along ⟨110⟩, with its saddle at 1.16 eV (2.09); another from As2 to As2, of 4.26 Å along ⟨110⟩, at 1.23 eV (2.21).", "DFT's steps broke off before they had settled the saddle at 1.16 eV and the saddle at 1.23 eV, so each of those energies is only the last step's, and is no result. The potential's own energies, on structures that it relaxed and DFT didn't, give 2.21 eV in this supercell. Taken as they stand, DFT's give a path in all three directions at 1.23 eV. That figure comes from a run that broke down, so it is no result.", "In the supercell the potential has 2.09 eV for the saddle that limits its own easiest path, and on the same structures, with no atom moved, a second potential, PET-OMat, has 1.50 eV.", "The remaining notes are on the crystal's structure and ground state.", "In r²SCAN+rVV10, a gap as narrow as this crystal's is often half the real one, or less."]}, "run_times": {"this_property": ["The learned potential PET-MAD, relaxations and nudged elastic bands for a vacancy's hops (63 atoms, at least 6 paths, minima and saddles relaxed again with 255 atoms): 9.1 min on 16 vCPUs (Intel Xeon).", "The learned potential PET-MAD, finite-difference Hessian to precondition DFT's steps, 4 runs (63 atoms): 66 to 67 s each on 4 vCPUs (AMD EPYC), summing to 4.5 min.", "r²SCAN+rVV10 single point, 26 runs (63 atoms, 4 k-points, charged cell): 14 to 48 s each on 16 vCPUs, summing to 10 min.", "Together these used 5.5 vCPU-hours."]}}